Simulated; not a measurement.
{"formula": "Fe2(NH3)10OCl4·8NH3", "space_group": "P-1", "property": "relaxed structure and formation energy", "method": {"name": "r²SCAN+U+rVV10 (U = 2.5 eV on Fe)", "program": "dft", "known_error": "On molecular and organic crystals with hydrogen in our tests, none with a Hubbard U, it put 14 formation energies 0.1 eV per atom below their measured enthalpies, and made volumes 5% too small, on average. Its competing phases and elements may have used any of our builds. Put on one zero, their energies agreed within 0.13 meV per atom in nine of ten, but about one magnetic run in fifty ended in another state."}, "notes": ["The hull is built from a list of measured and predicted phases of these elements, in the same method. Most of those were relaxed by a learned potential and then loosely by DFT, which in a few left the potential's cell as it was.", "The energies of the metals with a U, and of O₂, F₂ and Cl₂, each have a shift that is fitted to measured formation enthalpies.", "The formation energy leaves out zero-point energy, which matters with so much hydrogen, and in our tests those of compounds rich in N–H bonds lay 0.06 to 0.19 eV per atom below their measured enthalpies.", "A label such as N1 counts that element's sites, in the structure's order.", "In our tests on oxides, the gap in r²SCAN with a U missed measured ones by 0.5 eV on average, and was about as often too wide as too narrow.", "r²SCAN+U+rVV10 can choose the wrong magnetic order, or give one to a crystal that really has none."], "caution": "Some of these results are doubtful; see the notes after them.", "values": {"formation_energy_eV_per_atom": -0.492, "energy_above_hull_meV_per_atom": 0, "band_gap_eV": 3.06, "gap_is_direct": true, "least_direct_gap_eV": 3.06, "density_g_per_cm3": 1.35, "volume_Å3_per_atom": 8.94, "magnetic_order": "antiferromagnetic", "kind_of_order_is_decided_in_this_method": true, "net_moment_μB_per_formula_unit": 0.0, "dimensions_of_bonding": 0, "is_polar": false, "nearest_neighbours_Å": {"N–H": 1.02, "Fe–O": 1.8, "H–Cl": 2.32}, "neighbours": {"Fe": "1 O at 1.80 Å and 5 N (3 at 2.16, 1 at 2.19 and 1 at 2.24 Å) [FeON₅ octahedron, uneven bonds, angles 85 to 96°]", "O": "2 Fe at 1.80 Å (180° apart)", "N1, N6, N7 and N9": "3 H at 1.02 to 1.03 Å", "N2, N3, N4, N5 and N8": "3 H at 1.02 to 1.04 Å and 1 Fe at 2.16 to 2.24 Å", "H1, H5, H6, H8, H13, H17, H22, H23, H24, H25, H26 and H27": "1 N at 1.02 Å, facing 1 Cl at 2.50 to 2.68 Å (N–H···Cl 148 to 174°)", "H2, H7, H9, H10, H16, H18, H19, H20 and H21": "1 N at 1.02 Å, facing 1 Cl at 2.32 to 2.48 Å (N–H···Cl 160 to 178°)", "H3 and H4": "1 N at 1.03 Å, facing 1 N at 2.04 to 2.15 Å (N–H···N 175 to 176°)", "H11 and H12": "1 N at 1.03 to 1.04 Å, facing 1 N at 1.95 to 1.97 Å (N–H···N 169 to 176°)", "H14": "1 N at 1.02 Å, facing 1 N at 2.64 Å (N–H···N 146°)", "H15": "1 N at 1.02 Å, facing 1 N at 2.49 Å (N–H···N 127°)", "Cl1": "6 H at 2.32 to 2.44 Å", "Cl2": "4 H at 2.36 to 2.50 Å"}, "shortest_distances_of_other_pairs_Å": {"Fe–Fe": 3.61}, "lowest_mixture_of_other_formulas": [{"formula": "NH3", "space_group": "P2_13", "share_of_atoms": 0.641, "formation_energy_eV_per_atom": -0.365, "structure_is_from": "the Materials Project"}, {"formula": "NH4Cl", "space_group": "P-43m", "share_of_atoms": 0.304, "formation_energy_eV_per_atom": -0.687, "structure_is_from": "the Materials Project"}, {"formula": "Fe3O4", "space_group": "Pnma", "share_of_atoms": 0.022, "formation_energy_eV_per_atom": -1.661, "structure_is_from": "the Materials Project"}, {"formula": "N2", "share_of_atoms": 0.017}, {"formula": "Fe", "share_of_atoms": 0.016}], "energy_above_that_mixture_meV_per_atom": -13}, "structure": {"cell": {"a": 8.402, "b": 9.197, "c": 10.496, "alpha": 112.99, "beta": 105.94, "gamma": 93.1}, "sites": [["Fe", "2i", 0.1252, 0.1292, 0.9574], ["O", "1a", 0, 0, 0], ["N", "2i", 0.0171, 0.3374, 0.6353], ["N", "2i", 0.085, 0.8192, 0.1814], ["N", "2i", 0.1353, 0.3433, 0.1463], ["N", "2i", 0.1406, 0.9265, 0.7705], ["N", "2i", 0.2843, 0.2777, 0.8971], ["N", "2i", 0.3156, 0.6097, 0.5608], ["N", "2i", 0.3507, 0.9727, 0.5948], ["N", "2i", 0.3609, 0.0979, 0.0906], ["N", "2i", 0.4362, 0.5893, 0.2352], ["H", "2i", 0.0222, 0.38, 0.1332], ["H", "2i", 0.0212, 0.879, 0.6992], ["H", "2i", 0.0559, 0.7625, 0.242], ["H", "2i", 0.0869, 0.6407, 0.4281], ["H", "2i", 0.081, 0.2778, 0.5672], ["H", "2i", 0.0933, 0.446, 0.7025], ["H", "2i", 0.161, 0.9274, 0.2529], ["H", "2i", 0.154, 0.7546, 0.1208], ["H", "2i", 0.1545, 0.3104, 0.231], ["H", "2i", 0.179, 0.8412, 0.8054], ["H", "2i", 0.2172, 0.9449, 0.7145], ["H", "2i", 0.2306, 0.4391, 0.1792], ["H", "2i", 0.2541, 0.3872, 0.9096], ["H", "2i", 0.2749, 0.2177, 0.79], ["H", "2i", 0.2935, 0.8588, 0.521], ["H", "2i", 0.3028, 0.4878, 0.5125], ["H", "2i", 0.3121, 0.6373, 0.6637], ["H", "2i", 0.3295, 0.0441, 0.5404], ["H", "2i", 0.3543, 0.1352, 0.1942], ["H", "2i", 0.364, 0.978, 0.0543], ["H", "2i", 0.4092, 0.2988, 0.9546], ["H", "2i", 0.4181, 0.6599, 0.1802], ["H", "2i", 0.4345, 0.6543, 0.5715], ["H", "2i", 0.4708, 0.1569, 0.0965], ["H", "2i", 0.4899, 0.6627, 0.3433], ["H", "2i", 0.4759, 0.9692, 0.6202], ["H", "2i", 0.4746, 0.4742, 0.7952], ["Cl", "2i", 0.2803, 0.2005, 0.4049], ["Cl", "2i", 0.3012, 0.6799, 0.9281]], "relaxed_in": "r²SCAN+U+rVV10 (U = 2.5 eV on Fe)", "before_relaxation": {"source": "a calculated one from the Materials Project", "space_group": "P-1", "cell": {"a": 8.782, "b": 9.959, "c": 11.135, "alpha": 111.37, "beta": 105.21, "gamma": 94.85}, "sites": [["Fe", "2i", 0.1255, 0.1232, 0.9584], ["O", "1a", 0, 0, 0], ["N", "2i", 0.0255, 0.3363, 0.65], ["N", "2i", 0.0809, 0.833, 0.1736], ["N", "2i", 0.1293, 0.3192, 0.1344], ["N", "2i", 0.1381, 0.9374, 0.783], ["N", "2i", 0.2791, 0.2664, 0.9042], ["N", "2i", 0.3052, 0.6074, 0.5503], ["N", "2i", 0.3432, 0.9849, 0.6085], ["N", "2i", 0.3461, 0.0945, 0.0861], ["N", "2i", 0.4225, 0.5713, 0.2208], ["H", "2i", 0.0172, 0.345, 0.1226], ["H", "2i", 0.0218, 0.8903, 0.7189], ["H", "2i", 0.0573, 0.7735, 0.2285], ["H", "2i", 0.0769, 0.6458, 0.4083], ["H", "2i", 0.0854, 0.2864, 0.5834], ["H", "2i", 0.0963, 0.439, 0.7106], ["H", "2i", 0.1504, 0.9342, 0.2429], ["H", "2i", 0.1511, 0.7825, 0.1171], ["H", "2i", 0.153, 0.2891, 0.2158], ["H", "2i", 0.178, 0.8598, 0.8176], ["H", "2i", 0.2082, 0.9532, 0.7256], ["H", "2i", 0.2149, 0.4137, 0.164], ["H", "2i", 0.2523, 0.3689, 0.9249], ["H", "2i", 0.2632, 0.22, 0.8022], ["H", "2i", 0.2902, 0.8801, 0.5379], ["H", "2i", 0.2921, 0.4951, 0.5058], ["H", "2i", 0.2979, 0.6312, 0.6462], ["H", "2i", 0.3291, 0.0514, 0.5556], ["H", "2i", 0.3391, 0.1265, 0.1834], ["H", "2i", 0.3485, 0.9842, 0.0522], ["H", "2i", 0.401, 0.2822, 0.9528], ["H", "2i", 0.407, 0.6413, 0.1719], ["H", "2i", 0.4226, 0.6503, 0.564], ["H", "2i", 0.4543, 0.1498, 0.092], ["H", "2i", 0.4587, 0.6351, 0.3228], ["H", "2i", 0.4637, 0.9833, 0.6372], ["H", "2i", 0.4811, 0.4741, 0.7978], ["Cl", "2i", 0.2729, 0.1918, 0.3907], ["Cl", "2i", 0.3117, 0.7065, 0.9375]]}}, "notes_on_the_results": {"notes": ["DFT reaches this structure both by itself and after a learned potential has taken the relaxation's first steps. No distortion of lower symmetry was looked for, except any that an order of spins or orbitals brings, so the crystal may be unstable against one.", "Some of its opposed spins lie within one molecule or ion, so they may only be paired there, with no long-range order.", "Through its 1 O and 5 N, Fe shares a corner with 1 Fe (Fe–O–Fe 180°). That count leaves out Cl.", "The strongest bonds, judged by their lengths, form separate Fe₂ON₁₀H₃₀ and NH₃ groups and single Cl atoms, and the shortest contact between those is N–H at 1.95 Å. Between atoms other than H it is N–N at 2.97 Å.", "The formation energy is relative to Fe's fitted energy, O₂'s fitted energy, N₂ molecules, H₂ molecules and Cl₂'s fitted energy.", "No other structure of this formula was found to lie lower.", "The lowest calculated mixture of competing phases rests on the fitted energy of Fe, with which that metal's compounds are usually off by 0.1 eV for each of its atoms, and seldom by over 0.3. Alloys and other metal-rich compounds of Fe are left out in r²SCAN+U+rVV10, and one of them might lower the mixture.", "Occupations of the d shells' natural orbitals, out of 1 for each spin, with U = 2.5 eV on Fe: Fe, majority 1.00, 0.99 × 4 and minority 0.29, 0.25, 0.13 × 2, 0.01.", "The band gap is direct, at the zone-boundary point k = (0, 0, 0.5). The conduction bands are as low at the zone-boundary point k = (0.5, −0.5, 0), to within 0.01 eV. Here k is in the reciprocal axes of the conventional cell."]}, "run_times": {"relaxation_and_ground_state": ["The learned potential PET-OMat, first guess at the structure, which DFT may not use (79 atoms): 50 s on 4 vCPUs (Intel Xeon).", "r²SCAN+U+rVV10 single point, 33 runs: from 11 s (79 atoms, 18 k-points, light settings) to 80 s (79 atoms, 60 k-points, spin-polarised, light settings) on 16 vCPUs, summing to 15 min.", "r²SCAN+U+rVV10 relaxation, 10 runs (spin-polarised): from 17 s (79 atoms, 12 k-points, 2 steps) to 2.0 min (79 atoms, 18 k-points, 11 steps) on 16 vCPUs (AMD EPYC), summing to 11 min.", "r²SCAN+U+rVV10 search for the lowest filling of the orbitals (79 atoms, 8 k-points, spin-polarised, light settings): 5.2 min on 16 vCPUs (AMD EPYC).", "r²SCAN+U+rVV10 single point with band energies, 2 runs (79 atoms, 64 k-points, spin-polarised): 2.4 min (bands at 36 k-points) and 2.8 min (bands at 76 k-points) on 16 vCPUs (AMD EPYC).", "Together these used 9.8 vCPU-hours."]}}